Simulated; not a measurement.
{"formula": "LiNiGa", "space_group": "P6_3/mmc", "property": "electric field gradients and quadrupole couplings", "method": {"name": "r²SCAN", "program": "our DFT code", "known_error": "In our tests on 74 crystals, 83 quadrupole couplings of various elements lay typically 10% from the measured ones, and within 25% four times in five, though small ones can be far off."}, "notes": ["The gradients are for atoms at rest. Vzz is the tensor's principal value of largest size. A coupling is the size of eQVzz/h, for the isotope's tabulated quadrupole moment Q (Stone, IAEA, INDC(NDS)-0833, 2021).", "The gradient at Ni is less sure than the known error says. In our repeats of gradients over 0.3 × 10²¹ V/m² that passed our other checks, our DFT code's and VASP's sizes differed by over a quarter at 17 of 48 sites of Ni and 12 of 44 of Ir, against 4% of all others."], "caution": "Some of these results are doubtful; see the notes after them.", "structure": {"cell": {"a": 4.195, "c": 4.913}, "sites": [["Li", "2a", 0, 0, 0], ["Ni", "2c", "1/3", "2/3", 0.25], ["Ga", "2d", "1/3", "2/3", 0.75]], "relaxed_in": "r²SCAN", "starting_structure": "a calculated one from the Alexandria database"}, "values": {"sites": {"Li": {"Vzz_1e21_V_per_m2": 0.14, "asymmetry": 0.0, "isotope": "7Li", "quadrupole_coupling_size_MHz": 0.131, "highest_NQR_line_MHz": 0.066}, "Ni": {"Vzz_1e21_V_per_m2": 2.4, "asymmetry": 0.0, "isotope": "61Ni", "quadrupole_coupling_size_MHz": 9.42, "highest_NQR_line_MHz": 4.71}, "Ga": {"Vzz_1e21_V_per_m2": 1.57, "asymmetry": 0.0, "Vzz_axis": "along c (towards a neighbouring Ni)", "isotope": "69Ga", "quadrupole_coupling_size_MHz": 6.49, "highest_NQR_line_MHz": 3.25}}}, "ground_state": {"method": "r²SCAN", "program": "our DFT code", "energy_above_hull_meV_per_atom": 44, "magnetic_order": "none"}, "notes_on_the_results": {"notes": ["By Löwdin's projections, Ga's p orbital along the axis of Vzz holds 0.83 electrons, and the two across it 0.92 each on average. These counts move charge from anions to cations, so they compare only between sites with like neighbours, and to about 0.03 electron. In our tests an imbalance of under 0.2 electron followed the gradient poorly.", "At Li and Ni, a coarser mesh of k-points may change the gradient by up to a quarter, or by 0.04 × 10²¹ V/m² where it is small.", "The remaining notes are on the crystal's structure and ground state.", "Another structure of this formula, one built by analogy with a form of LiMgNi₂Ga₂, in space group P-3m1, lies 38 meV per atom below the crystal."]}, "run_times": {"this_property": ["Our DFT code, r²SCAN single point with electric field gradients, 2 runs (6 atoms): 8 s (2,925 k-points) and 15 s (6,800 k-points) on 4 vCPUs (AMD EPYC).", "Our DFT code, r²SCAN single point (6 atoms, 1,440 k-points): 7 s on 4 vCPUs (AMD EPYC).", "Together these used 2.0 vCPU-minutes."]}}